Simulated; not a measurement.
{"formula": "Ba6Cd2In", "space_group": "Fmmm", "property": "electric field gradients and quadrupole couplings", "method": {"name": "r²SCAN", "program": "dft", "known_error": "In our tests on 74 crystals, 83 quadrupole couplings of various elements lay typically 10% from the measured ones, and within 25% four times in five, though small ones can be far off."}, "notes": ["The gradients are for atoms at rest. Vzz is the tensor's principal value of largest size. A coupling is the size of eQVzz/h, for the isotope's tabulated quadrupole moment Q (Stone, IAEA, INDC(NDS)-0833, 2021). A site's number counts its element's sites in the structure's order.", "Spin–orbit coupling is left out, which can move the gradients at and beside In. In our tests it moved some heavy elements' by next to nothing, and Bi's in Bi₂Se₃ by over half."], "caution": "Some of these results are doubtful; see the notes after them.", "structure": {"cell": {"a": 6.082, "b": 15.476, "c": 18.231}, "sites": [["Ba", "8h", 0, 0.3709, 0], ["Ba", "16m", 0, 0.1279, 0.1666], ["Cd", "8i", 0, 0, 0.3334], ["In", "4a", 0, 0, 0]], "relaxed_in": "r²SCAN", "starting_structure": "a calculated one from the Alexandria database"}, "values": {"sites": {"Ba1": {"Vzz_1e21_V_per_m2": -2.45, "asymmetry": 0.7, "isotope": "137Ba", "quadrupole_coupling_size_MHz": 14.0, "highest_NQR_line_MHz": 7.56}, "Ba2": {"Vzz_1e21_V_per_m2": -1.7, "asymmetry": 0.98, "isotope": "137Ba", "quadrupole_coupling_size_MHz": 9.71, "highest_NQR_line_MHz": 5.57}, "Cd": {"Vzz_1e21_V_per_m2": -0.22, "asymmetry": 0.36}, "In": {"Vzz_1e21_V_per_m2": -0.97, "asymmetry": 0.88, "Vzz_axis": "along b", "isotope": "115In", "quadrupole_coupling_size_MHz": 18.0, "highest_NQR_line_MHz": 2.81}}}, "ground_state": {"method": "r²SCAN", "program": "dft", "energy_above_hull_meV_per_atom": 6, "magnetic_order": "none"}, "notes_on_the_results": {"notes": ["At In, a coarser mesh of k-points changes the gradient by 5%.", "By Löwdin's projections, In's p orbital along the axis of Vzz holds 0.82 electrons, and the two across it 0.77 each on average. These counts move charge from anions to cations, so they compare only between sites with like neighbours, and to about 0.03 electron. In our tests an imbalance of under 0.2 electron followed the gradient poorly.", "At Ba1, Ba2 and Cd, a coarser mesh of k-points may change the gradient by up to a quarter, or by 0.04 × 10²¹ V/m² where it is small.", "Where the asymmetry is near 1, Vzz's sign and axis say little."]}, "run_times": {"this_property": ["r²SCAN single point with electric field gradients, 2 runs (9 atoms): 36 s (648 k-points) and 48 s (1,029 k-points) on 16 vCPUs (Intel Xeon).", "r²SCAN single point (9 atoms, 256 k-points): 52 s on 4 vCPUs (Intel Xeon).", "Together these used 26 vCPU-minutes."]}}